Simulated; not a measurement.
{"series": "Atoms on a site of S, beside another of the same in the same plane of atoms, in monolayer HfS₂", "what_changes": "what is put in", "about": "These values are gathered from the members' own records, and the series may have further members that aren't given here. A pair of members is compared in the methods that have both. The methods disagree on it if two put it in opposite orders, each by more than any stated margin, and it's otherwise too close to tell if one is within that margin. Signs are counted likewise. A percentage is null where the mean size is within the margin. Agreement between methods doesn't show that they're right.", "quantities": [{"quantity": "the neutral defect's formation energy, with every element from its own phase, in eV", "methods_and_checks": ["Plane-wave DFT, of single defects or pairs in free-standing monolayers, in cells of 72 to 252 sites at Γ, with no spin–orbit coupling. Each charge's lowest shape and spin was searched for, and charged cells are corrected to a lone defect. HSE06, r²SCAN+rVV10 and rev-vdW-DF2 are relaxed on their own lattices. The screened hybrid, whose exact exchange follows the sheet's screening, is a single point on HSE06's structure. X_Y is X on a site of Y, v a vacancy, ad an adatom and i an interstitial. The levels missed their lab check, by about 15% of the gap against 12 that were measured on substrates, and ordered those no better than chance. HSE06's type of doping was right in 24 of 26 cases. No formation energy was checked against a measurement."], "members": [{"member": "C_S–C_S", "note": "At the charge 0 the same atoms were 2.0 eV lower as another defect, in HSE06, which isn't counted.", "HSE06": 10.07, "r²SCAN+rVV10": 10.06, "rev-vdW-DF2": 9.38}, {"member": "N_S–N_S", "note": "The defect overlaps its images, so this value depends on the cell's size. In r²SCAN+rVV10 it moves by +0.41 eV from Γ to the zone's boundary. In r²SCAN+rVV10 and rev-vdW-DF2 a carrier spreads over the cell, unlike in HSE06. At the charge 0, r²SCAN+rVV10 has another shape or spin than HSE06, and rev-vdW-DF2 starts from that.", "HSE06": 4.06, "r²SCAN+rVV10": 3.53, "rev-vdW-DF2": 2.87}, {"member": "O_S–O_S", "HSE06": -4.58, "r²SCAN+rVV10": -5.03, "rev-vdW-DF2": -5.1}, {"member": "Cl_S–Cl_S", "note": "A carrier spreads over the cell, so this value depends on the cell's size. In r²SCAN+rVV10 it moves by +0.16 eV from Γ to the zone's boundary.", "HSE06": 0.45, "r²SCAN+rVV10": -0.37, "rev-vdW-DF2": -0.61}], "agreement": {"margin": 0.1, "all methods": {"on_each_member's_sign": {"agree": 3, "disagree": 1}, "on_each_pair's_order": {"agree": 6, "disagree": 0}}, "r²SCAN+rVV10 against HSE06": {"on_each_member's_sign": {"agree": 3, "disagree": 1}, "on_each_pair's_order": {"agree": 6, "disagree": 0}, "mean_difference": -0.452, "mean_absolute_difference_as_percent_of_the_mean_size": 9.4, "mean_absolute_difference_in_changes_between_members_as_percent_of_their_mean_size": 5.3}, "rev-vdW-DF2 against HSE06": {"on_each_member's_sign": {"agree": 3, "disagree": 1}, "on_each_pair's_order": {"agree": 6, "disagree": 0}, "mean_difference": -0.865, "mean_absolute_difference_as_percent_of_the_mean_size": 18.1, "mean_absolute_difference_in_changes_between_members_as_percent_of_their_mean_size": 5.0}}}, {"quantity": "the (+1/0) level, in eV above the middle of each method's own gap", "methods_and_checks": ["Plane-wave DFT, of single defects or pairs in free-standing monolayers, in cells of 72 to 252 sites at Γ, with no spin–orbit coupling. Each charge's lowest shape and spin was searched for, and charged cells are corrected to a lone defect. HSE06, r²SCAN+rVV10 and rev-vdW-DF2 are relaxed on their own lattices. The screened hybrid, whose exact exchange follows the sheet's screening, is a single point on HSE06's structure. X_Y is X on a site of Y, v a vacancy, ad an adatom and i an interstitial. The levels missed their lab check, by about 15% of the gap against 12 that were measured on substrates, and ordered those no better than chance. HSE06's type of doping was right in 24 of 26 cases. No formation energy was checked against a measurement."], "members": [{"member": "C_S–C_S", "note": "HSE06's gap is 2.18 eV. At the charge +1 the same atoms were 2.5 eV lower as another defect, in r²SCAN+rVV10, which isn't counted. At the charge 0 the same atoms were 2.0 eV lower as another defect, in HSE06, which isn't counted. In HSE06 the charge +1 is never the lowest (negative U).", "HSE06": -0.69, "screened hybrid": -0.71}, {"member": "N_S–N_S", "note": "HSE06's gap is 2.18 eV. The defect overlaps its images, so this value depends on the cell's size. In r²SCAN+rVV10 it moves by +0.33 eV from Γ to the zone's boundary. In r²SCAN+rVV10, rev-vdW-DF2 and r²SCAN+rVV10 with spin–orbit coupling a carrier spreads over the cell, unlike in HSE06. At the charge 0, r²SCAN+rVV10 has another shape or spin than HSE06, and rev-vdW-DF2 starts from that.", "HSE06": -0.83, "screened hybrid": -0.82, "r²SCAN+rVV10": -1.08, "rev-vdW-DF2": -1.44}, {"member": "O_S–O_S", "note": "No such level was found in or near the gap."}, {"member": "Cl_S–Cl_S", "note": "HSE06's gap is 2.18 eV. A carrier spreads over the cell, so this is a shallow, band-like level whose depth is mostly set by the cell's size, above all in the screened hybrid. In r²SCAN+rVV10 it moves by +0.04 eV from Γ to the zone's boundary.", "HSE06": 0.81, "screened hybrid": 0.83, "r²SCAN+rVV10": 0.57, "rev-vdW-DF2": 0.38}], "agreement": {"margin": 0.1, "all methods": {"on_each_member's_sign": {"agree": 3, "disagree": 0}, "on_each_pair's_order": {"agree": 3, "disagree": 0}}, "screened hybrid against HSE06": {"on_each_member's_sign": {"agree": 3, "disagree": 0}, "on_each_pair's_order": {"agree": 3, "disagree": 0}, "mean_difference": 0.00333, "mean_absolute_difference_as_percent_of_the_mean_size": 2.1, "mean_absolute_difference_in_changes_between_members_as_percent_of_their_mean_size": 2.4}, "r²SCAN+rVV10 against HSE06": {"on_each_member's_sign": {"agree": 2, "disagree": 0}, "on_each_pair's_order": {"agree": 1, "disagree": 0}, "mean_difference": -0.245, "mean_absolute_difference_as_percent_of_the_mean_size": 29.9, "mean_absolute_difference_in_changes_between_members_as_percent_of_their_mean_size": 0.6}, "rev-vdW-DF2 against HSE06": {"on_each_member's_sign": {"agree": 2, "disagree": 0}, "on_each_pair's_order": {"agree": 1, "disagree": 0}, "mean_difference": -0.52, "mean_absolute_difference_as_percent_of_the_mean_size": 63.4, "mean_absolute_difference_in_changes_between_members_as_percent_of_their_mean_size": 11.0}}}, {"quantity": "the (0/-1) level, in eV above the middle of each method's own gap", "methods_and_checks": ["Plane-wave DFT, of single defects or pairs in free-standing monolayers, in cells of 72 to 252 sites at Γ, with no spin–orbit coupling. Each charge's lowest shape and spin was searched for, and charged cells are corrected to a lone defect. HSE06, r²SCAN+rVV10 and rev-vdW-DF2 are relaxed on their own lattices. The screened hybrid, whose exact exchange follows the sheet's screening, is a single point on HSE06's structure. X_Y is X on a site of Y, v a vacancy, ad an adatom and i an interstitial. The levels missed their lab check, by about 15% of the gap against 12 that were measured on substrates, and ordered those no better than chance. HSE06's type of doping was right in 24 of 26 cases. No formation energy was checked against a measurement."], "members": [{"member": "C_S–C_S", "note": "HSE06's gap is 2.18 eV. At the charge 0 the same atoms were 2.0 eV lower as another defect, in HSE06, which isn't counted. At the charge -1 the same atoms were 1.4 eV lower as another defect, in r²SCAN+rVV10's rough search, which isn't counted.", "HSE06": 0.53, "screened hybrid": 0.37, "r²SCAN+rVV10": 0.33, "rev-vdW-DF2": 0.42}, {"member": "N_S–N_S", "note": "HSE06's gap is 2.18 eV. A carrier spreads over the cell at one of the two charges, so this value depends on the cell's size. In r²SCAN+rVV10 it moves by -0.18 eV from Γ to the zone's boundary. At the charge 0, r²SCAN+rVV10 has another shape or spin than HSE06, and rev-vdW-DF2 starts from that. In HSE06 the charge -1 is never the lowest (negative U).", "HSE06": -0.2, "screened hybrid": -0.39, "r²SCAN+rVV10": -0.58, "rev-vdW-DF2": -0.39}, {"member": "O_S–O_S", "note": "No such level was found in or near the gap."}, {"member": "Cl_S–Cl_S", "note": "No such level was found in or near the gap."}], "agreement": {"margin": 0.1, "all methods": {"on_each_member's_sign": {"agree": 2, "disagree": 0}, "on_each_pair's_order": {"agree": 1, "disagree": 0}}, "screened hybrid against HSE06": {"on_each_member's_sign": {"agree": 2, "disagree": 0}, "on_each_pair's_order": {"agree": 1, "disagree": 0}, "mean_difference": -0.175, "mean_absolute_difference_as_percent_of_the_mean_size": 47.9, "mean_absolute_difference_in_changes_between_members_as_percent_of_their_mean_size": 4.1}, "r²SCAN+rVV10 against HSE06": {"on_each_member's_sign": {"agree": 2, "disagree": 0}, "on_each_pair's_order": {"agree": 1, "disagree": 0}, "mean_difference": -0.29, "mean_absolute_difference_as_percent_of_the_mean_size": 79.5, "mean_absolute_difference_in_changes_between_members_as_percent_of_their_mean_size": 24.7}, "rev-vdW-DF2 against HSE06": {"on_each_member's_sign": {"agree": 2, "disagree": 0}, "on_each_pair's_order": {"agree": 1, "disagree": 0}, "mean_difference": -0.15, "mean_absolute_difference_as_percent_of_the_mean_size": 41.1, "mean_absolute_difference_in_changes_between_members_as_percent_of_their_mean_size": 11.0}}}]}